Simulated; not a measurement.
{"conductor": "NiSi2 (fluorite)", "boundary": "Σ3 (55-1)/(117)[1-10] asymmetric tilt boundary", "disorientation_deg": 60.0, "series": ["The resistance of grain boundaries in NiSi2 (fluorite): the misorientation of the (111) twin, on other planes through [1-10]", "The resistance of the Σ3 (55-1)/(117)[1-10] asymmetric tilt boundary in cubic conductors"], "method": "Landauer transmission at zero bias between two semi-infinite perfect crystals, from plane-wave PAW DFT in our DFT code, in r²SCAN, PBEsol and LAK (the meta-GGA of Lebeda, Aschebrock and Kümmel), all on one structure. The junction's potential comes from a slab of 220 atoms, with about 15 Å or more of each crystal, k-points that span 57 Å or more, Fermi–Dirac occupations at 300 K and no search for lower electronic states. Each crystal's potential comes from a bulk run of its own. The plane waves fade out smoothly around 480 eV in r²SCAN, 360 eV in PBEsol and 570 eV in LAK. The conductance per area, G, is averaged over the electrons' energies at 300 K, with the atoms at rest, and is summed over 640 inequivalent k-points in r²SCAN, which the program refined. With G₁ and G₂ the perfect crystals' ballistic conductances, the specific resistance is 1/G − (1/G₁ + 1/G₂)/2, a formula that takes the arriving electrons' directions to be randomised. 1 fΩ m² is 10⁻¹⁵ Ω m². In r²SCAN, PBEsol and LAK we left out the program's second self-consistent run, at 300 K and on refined k-points.", "structure_found_by": "The clean boundary is flat, ordered and at 0 K. 2,929 trials on interatomic potentials, ranked by the learned potential PET-MAD, proposed its forms, at the crystal's own composition. r²SCAN relaxed the best in a periodic bicrystal, whose boundaries are about 13 Å apart, and this is the lowest that ended soundly, or the simplest that ties with it. It was then set between two perfect crystals at r²SCAN's lattice, which were held at the offset of that bicrystal's grains, and r²SCAN relaxed the 25 Å between them again, in a slab with about 7 Å or more of each.", "tests": "On 15 ordered grain boundaries in 11 conductors, 25 Å of each crystal in the slab changed the resistance by at most 0.5%. Relaxing a region about 10 Å thicker around each of those boundaries changed its resistance by at most 2%. As a second code, SIESTA with TBtrans repeated 200 of our smaller ordered boundaries in PBEsol, on the same structures and by the same formula. Of those, 95 had a guest, and 183 were drawn at random. It gave no result on 2 more. Our DFT code's whole resistance differed from SIESTA's by a median 1.3%, and by at most 20%.", "lab_check": "We found no usable measurement of the resistance of a boundary or fault in such a compound. On elemental metals' clean boundaries this method missed its lab check, as in earlier studies, since real polycrystals resisted up to several times as much.", "doubts": ["Some of these results are doubtful; see the notes after them."], "results": {"r²SCAN": {"specific_resistance_fOhm_m2": 3.79, "conductance_per_fOhm_m2": 0.1764, "perfect_crystal's_ballistic_conductance_per_fOhm_m2": {"lower grain": 0.547, "upper grain": 0.52}, "percent_of_channels_reflected": {"lower grain": 67.7, "upper grain": 66.1}, "percent_that_must_reflect_for_want_of_a_channel_at_the_same_wavevector_of_this_cell": {"lower grain": 14.0, "upper grain": 10.0}, "program's_estimate_of_the_k_sum's_error_in_the_conductance_percent": 0.7}, "PBEsol": {"specific_resistance_fOhm_m2": 3.07, "conductance_per_fOhm_m2": 0.207, "perfect_crystal's_ballistic_conductance_per_fOhm_m2": {"lower grain": 0.582, "upper grain": 0.557}, "percent_of_channels_reflected": {"lower grain": 64.5, "upper grain": 62.8}, "percent_that_must_reflect_for_want_of_a_channel_at_the_same_wavevector_of_this_cell": {"lower grain": 13.0, "upper grain": 9.0}, "program's_estimate_of_the_k_sum's_error_in_the_conductance_percent": 0.7}, "LAK": {"specific_resistance_fOhm_m2": 4.19, "conductance_per_fOhm_m2": 0.1629, "perfect_crystal's_ballistic_conductance_per_fOhm_m2": {"lower grain": 0.527, "upper grain": 0.501}, "percent_of_channels_reflected": {"lower grain": 69.1, "upper grain": 67.5}, "percent_that_must_reflect_for_want_of_a_channel_at_the_same_wavevector_of_this_cell": {"lower grain": 14.0, "upper grain": 10.0}, "program's_estimate_of_the_k_sum's_error_in_the_conductance_percent": 0.8}}, "range_across_methods_as_percent_of_their_mean": 30.3, "resistivity_that_one_such_boundary_across_a_line_every_10_nm_would_add_uOhm_cm": {"r²SCAN": 37.9, "PBEsol": 30.7, "LAK": 41.9}, "copper_calculated_likewise": {"boundary": "Σ5 (210)[001] symmetric tilt boundary", "specific_resistance_fOhm_m2": {"r²SCAN": 0.142, "PBEsol": 0.14, "LAK": 0.146}, "this_boundary's_over_that": {"r²SCAN": 27, "PBEsol": 22, "LAK": 29}}, "the_boundary": {"about": "In r²SCAN, for the clean boundary in the periodic bicrystal. A bond joins unlike atoms within 2.92 Å. An atom is disturbed if its neighbours lie, as a root mean square, over a tenth of the shortest bond from their places in either grain.", "lattice_constants_A": [5.386, 5.386, 5.386], "energy_J_m2": 0.763, "excess_volume_A3_per_A2": 0.35, "repeat's_area_A2": 51.8, "the_boundary's_plane_is": "no mirror or glide plane", "disturbed_atoms_per_nm2": 48.3, "net_bonds_missing_per_nm2": 11.6, "shortest_distances_A": {"bicrystal": {"Ni–Ni": 2.43, "Ni–Si": 2.2, "Si–Si": 2.37}, "bulk": {"Ni–Ni": 3.81, "Ni–Si": 2.33, "Si–Si": 2.69}}}, "its_electrons": {"method": "r²SCAN", "percent_reflected_at_0.15_eV_below_the_Fermi_level_at_it_and_0.15_eV_above": [64, 67, 68], "least_and_most_Bader_charge_e": {"between_the_crystals": {"Ni": [-1.05, -0.67], "Si": [0.19, 0.6]}, "in_the_lower_crystal": {"Si": 0.49, "Ni": -0.99}}}, "structure": {"repeat_in_the_plane_A": [[3.8085, 0.0, 0.0], [1.9043, 13.5992, 0.0]], "lower_crystal": {"fills_the_heights_below_A": 0.845, "vectors_A": [[-3.8085, 0.0, 0.0], [-1.9043, -13.5992, 0.0], [0.0, 5.333, 0.7542]], "atoms_A": [["Ni", 2.856, 6.8, 6.972], ["Si", 2.856, 5.2, 8.669], ["Si", 2.856, 2.0, 12.063]]}, "atoms_between_A": [["Ni", 0.952, 4.935, 0.949], ["Si", 2.856, 6.275, 1.127], ["Si", 2.856, 8.939, 1.5], ["Ni", 4.761, 10.271, 1.701], ["Si", 2.856, 11.601, 1.888], ["Si", 0.952, 0.648, 2.269], ["Ni", 2.856, 1.988, 2.441], ["Si", 0.952, 3.323, 2.623], ["Si", 0.952, 6.008, 3.009], ["Ni", 2.856, 7.349, 3.2], ["Si", 4.761, 8.682, 3.414], ["Si", 4.761, 11.32, 3.792], ["Ni", 2.856, 12.649, 3.975], ["Si", 2.856, 0.377, 4.135], ["Si", 2.856, 3.054, 4.514], ["Ni", 0.952, 4.387, 4.687], ["Si", 2.856, 5.725, 4.869], ["Si", 2.856, 8.413, 5.279], ["Ni", 4.761, 9.742, 5.519], ["Si", 2.856, 11.075, 5.706], ["Si", 0.952, 0.113, 6.054], ["Ni", 2.856, 1.438, 6.191], ["Si", 0.952, 2.764, 6.367], ["Si", 0.952, 5.456, 6.751], ["Ni", 2.856, 6.786, 6.927], ["Si", 4.761, 8.129, 7.192], ["Si", 4.761, 10.82, 7.617], ["Ni", 2.856, 12.155, 7.779], ["Si", 4.761, 13.478, 7.952], ["Si", 2.856, 2.495, 8.283], ["Ni", 0.952, 3.815, 8.396], ["Si", 2.856, 5.161, 8.615], ["Si", 2.856, 7.93, 8.971], ["Ni", 4.761, 9.207, 9.27], ["Si", 2.856, 10.523, 9.512], ["Si", 2.856, 13.187, 9.907], ["Ni", 2.856, 0.944, 9.997], ["Si", 0.952, 2.301, 10.231], ["Si", 0.952, 5.008, 10.414], ["Ni", 2.856, 6.339, 10.531], ["Si", 4.761, 7.628, 11.007], ["Ni", 2.856, 11.527, 11.53], ["Si", 4.761, 10.149, 11.576], ["Si", 4.761, 12.817, 11.674], ["Si", 2.856, 2.288, 12.001], ["Ni", 0.952, 3.571, 12.087], ["Si", 2.856, 7.09, 12.645], ["Si", 2.856, 4.698, 12.93], ["Ni", 4.761, 8.321, 13.285], ["Si", 2.856, 0.58, 13.644], ["Si", 2.856, 12.077, 13.809], ["Si", 4.761, 10.421, 14.308], ["Ni", 0.952, 4.512, 14.323], ["Si", 2.856, 8.452, 14.703], ["Ni", 0.952, 0.501, 14.94], ["Si", 0.952, 6.637, 15.05], ["Si", 2.856, 4.651, 15.516], ["Ni", 2.856, 10.517, 15.708], ["Si", 0.952, 2.722, 15.721], ["Si", 2.856, 0.88, 16.204], ["Ni", 2.856, 6.869, 16.433], ["Si", 2.856, 12.637, 16.648], ["Si", 4.761, 10.794, 16.975], ["Ni", 2.856, 2.99, 17.173], ["Si", 2.856, 8.951, 17.394], ["Si", 4.761, 7.088, 17.705], ["Ni", 4.761, 12.903, 17.983], ["Si", 2.856, 5.165, 18.037], ["Si", 0.952, 3.276, 18.425], ["Ni", 4.761, 9.211, 18.701], ["Si", 2.856, 1.44, 18.867], ["Si", 2.856, 13.17, 19.254], ["Ni", 0.952, 5.434, 19.361], ["Si", 4.761, 11.318, 19.651], ["Si", 2.856, 9.455, 19.998], ["Ni", 0.952, 1.704, 20.182], ["Si", 4.761, 7.557, 20.334], ["Si", 2.856, 5.696, 20.688], ["Ni", 2.856, 11.574, 20.962], ["Si", 0.952, 3.845, 21.07], ["Si", 2.856, 1.972, 21.478], ["Ni", 2.856, 7.821, 21.655], ["Si", 0.952, 0.11, 21.871], ["Si", 4.761, 11.839, 22.26], ["Ni", 2.856, 4.109, 22.399], ["Si", 2.856, 9.949, 22.623], ["Si", 4.761, 8.089, 22.981], ["Ni", 2.856, 0.376, 23.18], ["Si", 2.856, 6.23, 23.357], ["Si", 0.952, 4.368, 23.725], ["Ni", 4.761, 10.219, 23.934], ["Si", 2.856, 2.509, 24.104], ["Si", 0.952, 0.633, 24.493], ["Ni", 0.952, 6.497, 24.679], ["Si", 4.761, 12.36, 24.864], ["Si", 2.856, 10.488, 25.25], ["Ni", 0.952, 2.765, 25.423], ["Si", 4.761, 8.621, 25.63], ["Si", 2.856, 6.754, 26.005], ["Ni", 2.856, 12.624, 26.171]], "upper_crystal": {"fills_the_heights_above_A": 26.273, "vectors_A": [[3.8085, 0.0, 0.0], [-1.9043, 13.5992, 0.0], [0.0, -3.7331, 0.7542]], "atoms_A": [["Ni", 6.665, 15.286, 20.145], ["Si", 6.665, 13.687, 21.842], ["Si", 6.665, 10.487, 25.236]]}}, "notes_on_the_results": {"doubts": ["In the transmission's longer slab r²SCAN leaves a force of 0.12 eV/Å on a relaxed atom."]}, "run_times": ["r²SCAN relaxation between two leads, in our DFT code (156 atoms): 118 s on 32 vCPUs (AMD EPYC).", "r²SCAN transmission in our DFT code (220 atoms): 4,332 s on 32 vCPUs (Intel Xeon).", "PBEsol transmission in our DFT code (220 atoms): 4,910 s on 32 vCPUs (Intel Xeon).", "LAK transmission in our DFT code (220 atoms): 4,670 s on 32 vCPUs (AMD EPYC)."]}